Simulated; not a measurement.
{"formula": "Mn2GeO4", "space_group": "Pbam", "property": "band gap and magnetic moments under pressure", "method": {"name": "r²SCAN+U (U = 1.7 eV on Mn), from cells of slightly less and more volume with the shape and atoms relaxed, at 0 K", "program": "dft", "known_error": "In our tests of r²SCAN on nine mostly stiff crystals without moments, the gap's dE/d ln V was on average 1.0 eV from the measured one and its dE/dP 7 meV per GPa, though a soft crystal's error per GPa can be many times that, and those tests say nothing of a magnet's slopes."}, "notes": ["The remaining notes are on the crystal's structure and ground state.", "The measured crystal that matches it was made under high pressure, and may be only metastable at normal pressure.", "A real form can lie above another if it is made at high pressure or temperature. DFT can also misrank two forms, as r²SCAN puts rutile above anatase, and hcp Co above bcc.", "In our tests on oxides of divalent Mn or Ni, the gap in r²SCAN with a U was mostly too narrow, by up to 1.8 eV.", "r²SCAN+U can choose the wrong magnetic order, or give one to a crystal that really has none."], "caution": "The crystal's structure or ground state is in some doubt; see the notes after the results.", "values": {"gap_slope_with_pressure_meV_per_GPa": 13.2, "gap_slope_with_log_volume_eV": -2.41, "least_direct_gap_slope_with_log_volume_eV": -2.37, "log_moment_slope_with_log_volume": 0.1, "hydrostatic_bulk_modulus_GPa": 182}, "measured": ["Measured on Mn2GeO4 (olivine, Pnma): bulk modulus 123 GPa (powder, 300 K, high-pressure synchrotron x-ray diffraction)."], "structure": {"cell": {"a": 5.251, "b": 9.352, "c": 2.943}, "sites": [["Mn", "4g", 0.0609, 0.3235, 0], ["Ge", "2b", 0, 0, 0.5], ["O", "4g", 0.2302, 0.0431, 0], ["O", "4h", 0.1303, 0.8139, 0.5]], "relaxed_in": "r²SCAN+U (U = 1.7 eV on Mn)", "starting_structure": "a measured one from the Crystallography Open Database"}, "ground_state": {"method": "r²SCAN+U", "program": "dft", "energy_above_hull_meV_per_atom": 17, "band_gap_eV": 1.5, "magnetic_order": "antiferromagnetic"}, "notes_on_the_results": {"notes": ["With 2% less and more volume (steps of 0.02 in ln V), and the shape and atoms relaxed, in the same magnetic order, the pressure changes by +3.80 and −3.48 GPa, which is a bulk modulus of 182 GPa. Each 1% of volume changes a by 0.26%, b by 0.41% and c by 0.33%.", "The r²SCAN+U gap changes by +48 meV when squeezed and by −49 meV when stretched, so dE/d ln V is −2.41 eV and dE/dP is 13.2 meV per GPa.", "The least direct gap changes by +47 meV when squeezed and by −48 meV when stretched, so its dE/d ln V is −2.37 eV and its dE/dP is 13.0 meV per GPa.", "The integral of the spin density's size, which is 1.37 μB per atom, changes by −0.20% when squeezed and by +0.20% when stretched, so d ln m/d ln V is 0.10.", "The remaining notes are on the crystal's structure and ground state.", "The crystal lies 17 meV per atom above another structure of this formula, a measured one (COD 9000261) in space group Imma.", "In rougher runs, whose k-points may differ, another magnetic order has nearly the lowest one's energy, and a gap in r²SCAN+U that is about 0.7 eV wider."]}, "run_times": {"this_property": ["r²SCAN+U relaxation in a fixed cell, 6 runs (28 atoms, 144 k-points, spin-polarised): from 21 s (1 step) to 45 s (3 steps) on 16 vCPUs (AMD EPYC), summing to 3.5 min.", "r²SCAN+U single point with band energies, 3 runs (28 atoms, 144 k-points, spin-polarised): from 19 s to 30 s (both of those: bands at 52 k-points) on 16 vCPUs (AMD EPYC), summing to 71 s.", "Together these used 75 vCPU-minutes."]}}